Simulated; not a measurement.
{"formula": "Sr7Ir4O15", "space_group": "P2_1", "property": "spin–orbit splittings at the band edges", "method": {"name": "r²SCAN with spin–orbit coupling", "program": "dft", "known_error": "In our tests on 11 semiconductors with no atom heavier than tellurium, r²SCAN's split-off energies were typically 5% under the measured ones (in Carrier and Wei, arXiv:cond-mat/0403409), while its gaps are usually too narrow, and its spin splittings have had only one test against measurement (Sakano et al., arXiv:1205.3005)."}, "notes": ["The bands, and so the gap, were made self-consistent with spin–orbit coupling, with no atom moved.", "Coordinates of k are in the reciprocal axes of the conventional cell."], "caution": "Some of these results are doubtful; see the notes after them.", "structure": {"cell": {"a": 6.927, "b": 9.835, "c": 10.62, "beta": 91.98}, "sites": [["Sr", "2a", 0.0011, 0, 0.2476], ["Sr", "2a", 0.147, 0.649, 0.05], ["Sr", "2a", 0.1469, 0.8576, 0.5569], ["Sr", "2a", 0.3329, 0.9951, 0.9373], ["Sr", "2a", 0.3403, 0.5148, 0.4443], ["Sr", "2a", 0.4908, 0.816, 0.2811], ["Sr", "2a", 0.4935, 0.695, 0.7826], ["Ir", "2a", 0.0867, 0.3374, 0.1697], ["Ir", "2a", 0.089, 0.1662, 0.674], ["Ir", "2a", 0.2664, 0.181, 0.477], ["Ir", "2a", 0.2749, 0.3311, 0.9777], ["O", "2a", 0.0118, 0.8927, 0.0116], ["O", "2a", 0.0145, 0.6059, 0.5043], ["O", "2a", 0.0447, 0.0039, 0.7771], ["O", "2a", 0.1513, 0.7441, 0.7849], ["O", "2a", 0.1567, 0.7482, 0.2802], ["O", "2a", 0.1758, 0.343, 0.5911], ["O", "2a", 0.1984, 0.3113, 0.3404], ["O", "2a", 0.1923, 0.1627, 0.0909], ["O", "2a", 0.2321, 0.2114, 0.8336], ["O", "2a", 0.3462, 0.0286, 0.3678], ["O", "2a", 0.3417, 0.4402, 0.1381], ["O", "2a", 0.3465, 0.072, 0.6335], ["O", "2a", 0.347, 0.4849, 0.8697], ["O", "2a", 0.4539, 0.7649, 0.029], ["O", "2a", 0.4657, 0.7546, 0.5337]], "relaxed_in": "r²SCAN", "starting_structure": "a guess, made by putting other elements into another crystal's structure, and relaxing or resizing it with learned potentials"}, "values": {"r²SCAN_gap_without_the_coupling_eV": 0.36, "r²SCAN_gap_with_the_coupling_eV": 0.41, "valence_top_at": "near k = (0.5, 0.37, −0.5)", "conduction_bottom_at": "near k = (0.42, 0, 0)", "valence_spin_splitting_meV": 21, "valence_spin_splitting_coefficient_α_eV_Å": 0.14, "conduction_spin_splitting_meV": 3, "conduction_spin_splitting_coefficient_α_eV_Å": 0.08}, "ground_state": {"method": "r²SCAN", "program": "dft", "energy_above_hull_meV_per_atom": 0, "magnetic_order": "none"}, "notes_on_the_results": {"notes": ["r²SCAN's gap with the coupling, 0.41 eV, is well under HSE06's with spin–orbit coupling, 1.31, which can make the spin splittings many times too large.", "Without the coupling, neither edge is a threefold level that lies clear of the other bands, so no split-off energy is given.", "Spins at the valence edge: the band's two branches lie 21 meV apart. The edge lies 0.080 Å⁻¹ from the zone-boundary point k = (0.5, 0.5, −0.5), where time reversal makes them meet, and 5.2 meV higher than the band there. Near that point they part by 2αk, with a linear coefficient α of 0.14 eV Å along [0 1 0] and next to nothing across it. The spins keep mostly to one axis, along [0 1 0]. Their component along it makes up 100% of their squared length, with each direction of k weighted by its splitting squared. Rashba's pattern makes up 0% of the spins' squared length, with the same weights.", "Spins at the conduction edge: the band's two branches lie 2.8 meV apart. The edge lies 0.076 Å⁻¹ from the zone-boundary point k = (0.5, 0, 0), where time reversal makes them meet, and 1.0 meV lower than the band there. Near that point they part by 2αk, with a linear coefficient α of 0.08 eV Å along [1 0 3], 0.06 along [0 1 0], and next to nothing at right angles to both. The edge was found in a direction in which α is under 0.05 eV Å. The spins point towards the point or away from it, in a radial pattern. Their component along any one axis makes up at most 68% of their squared length, with each direction of k weighted by its splitting squared. Rashba's pattern makes up 1% of the spins' squared length, with the same weights.", "The remaining notes are on the crystal's structure and ground state.", "The ground state's band edges weren't searched for again with spin–orbit coupling, so its gap with that may be too wide.", "In r²SCAN, a gap as narrow as this crystal's is often half the real one, or less."]}, "run_times": {"this_property": ["r²SCAN+SOC single point with band energies (52 atoms, 24 k-points, with a search for the band edges over many further k-points): 8.7 min on 16 vCPUs (AMD EPYC)."]}}